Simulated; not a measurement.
{"film": "amorphous In–Ga–Zn oxide (In:Ga:Zn = 1:1:2)", "defect": "one added O", "method": "Plane-wave PAW DFT in our DFT code, at the one k-point (¼, ¼, ¼) and at the film's own fixed lattice. r²SCAN found the structures, with the middle of a smooth cutoff at 330 eV in the searches and then at 540 eV. HSE06, DD-PBE0 and HISS are single points at those structures, at 510 eV. DD-PBE0 has 1/ε∞ = 0.28 of exact exchange, by the film's calculated ε∞, and HISS is a double range-separated hybrid. An even number of electrons was relaxed without spin, and then tested for a lower magnetic state in r²SCAN, but in the hybrids only at a peroxide's saddles with a narrow gap. \"HSE06, relaxed\" is no single point, but has each structure converged again in HSE06. At each charge DFT relaxed starting structures about the site. Where a first round of those gave a form of the wanted sort, with an even number of electrons, a learned potential proposed more. The lowest form of that sort was taken, which needn't be the lowest in the cell. Where hops were searched, it then settled, step by step, into any lower minimum that it reaches with its charge kept, either over less than 0.2 eV or, if that minimum is no hop away, by a way no higher than its lowest hop. The film wasn't annealed about it. At −2 the added O is an oxide ion like the rest, and is taken to be the one that is left over when all O are matched to the perfect film's sites by the least movement. At 0 two O are bonded, as a peroxide. The first starts lay within about 3.5 Å of the chosen O, and were followed wherever they relaxed to. The charge −1, which has one hole within 4.2 Å of the added O, was searched from their forms. A single hole counts as trapped if two atoms have at least 0.45 of its spin in r²SCAN, by Hirshfeld's moments. r²SCAN tends to spread a hole, and to distort the film too little about it. It may find none where a hybrid would, and the hybrids' single points may bind one too weakly. That, or a missed form, would make the correlation energy U too low. So a hole was also relaxed in HSE06 directly, with the metals pushed back from one O near the defect, and the spin set there. It began from r²SCAN's lowest minimum, or from the form with no hole, and r²SCAN's starts may include its result. In \"HSE06, relaxed\", levels and comparisons between sites take the lower of the two forms, unless that hole went over 4.2 Å away. Where it's over 0.1 eV the lower, those comparisons leave out the other methods' values that involve this charge, as a film's means always do. They leave out those values in every method where HSE06's hole didn't stay at the defect, and r²SCAN's lies over 0.2 eV above one that spread or went elsewhere. A formation energy has the Fermi level at the same method's conduction edge, counts O from ½O₂ at rest, and has Kumagai and Oba's correction for a charge's images. A level (q/q′) is the Fermi level at which those charges' lowest forms tie. Unless they say otherwise, levels are counted from the same method's conduction edge in the perfect cell, with its atoms at rest, so a positive one is in the band. The valence edge is that cell's highest filled level, and a level under it means that the holes would rather be in the band. Two charges' forms may lie at different places, and what is calculated from both then includes the energy of that move. A site that has no such form, as one that traps nothing, has no value. Two sites that lead to one form count once. Each quantity is over the sites that have it in all the methods shown, if there are at least four, and a method that lacks over a fifth of its sites isn't shown. Any groups are by the metals about the defect's anion, or for a level or a filling about the O that was taken out.", "film's_making": "The film is modelled by 8 cubic, periodic and stoichiometric cells of 162 atoms, with no surface and no hydrogen of their own. A learned potential cooled each from a melt, at 30 K/ps from 1,900 to 700 K, at no pressure. Most compositions were cooled more slowly, but those like this one then tend to crystallise. r²SCAN relaxed the cells to zero pressure, though a cube keeps a shear stress of about 1 GPa, and aged them: it put a vacancy (neutral, and +2) or a proton at each O, or a hydride beside each metal atom, relaxed, undid that and relaxed again, and kept any form that was over 0.04 eV lower with no O–O or metal–metal bond. A wider search can still find lower ones. A sputtered or ALD film isn't made so, and its structure may differ.", "known_errors": {"levels": "At 30 sites of ten such defects in three compositions, r²SCAN's search was repeated with up to twice the starts and other random shakes. Of their 55 forms, 51 kept their energy within 0.05 eV. The other four differed by 0.3 to 0.5 eV (20 to 35% of r²SCAN's mean gap), two each way, so a search can miss a lower form. In cells four times as large, relaxed again in r²SCAN at the lower cutoff and with no new search, 55 formation energies moved by 0.13 eV, and 39 levels by 0.12 (root mean squares; both about 9% of that gap). Those of charged added O, of two holes and of two trapped electrons moved by up to 0.5. At the same structures, 16 r²SCAN levels differed in VASP by 0.04 eV, and 47 formation energies by 0.08 (root mean squares; 3 and 6% of that gap). From each method's conduction edge, 27 two-electron levels of added O, and of N, F or Cl in an O's place, lay on average 0.60 eV higher in r²SCAN than in the RPA with G₀W₀'s edge, and 0.42 higher in HSE06 (20 and 14% of G₀W₀'s gap). DD-PBE0's and HISS's differed from the RPA's by 2 and 4% of it (root mean squares)."}, "lab_check": {"levels": "No energy or level of this defect in an amorphous film was compared with a measurement, so those and their trends with composition are unchecked. We found no sound measured energy of a peroxide of In, Ga or Zn. In crystals, the enthalpies of making Li₂O₂, SrO₂ and BaO₂ from their metals' oxides and O₂ were compared with measured ones, at 298 K and with r²SCAN's harmonic modes. HSE06's were too high by 0.29 eV for each added O (a root mean square; 49% of their size), which misses our bar of 0.2 eV, DD-PBE0's by 49%, HISS's by 41% and r²SCAN's by 27%. HSE06's changes between metals were off by 17% of the measured changes, within our bar of 50%. HSE06's gap of amorphous InGaZnO₄ is 21% under measured ones, and DD-PBE0's and HISS's are 8 to 9% over."}, "density_g/cm³": 5.67, "sites": "16 in 8 cells, each an O that was chosen at random, apart from its cell's others", "of_which_are_in_a_lower_form_of_their_cell,_to_which_the_defect_led,_and_needn't_be_typical": 2, "of_which_had_their_hops_searched,_and_so_could_settle_lower": 15, "mean_gap_eV": {"r²SCAN": 1.34, "HSE06": 2.47, "DD-PBE0": 3.46, "HISS": 3.38, "HSE06, relaxed": 2.52}, "sites_with_a_form_from_r²SCAN's_search,_by_charge": {"0": 16, "−1": 16, "−2": 16}, "sites_with_both_even_charges,_by_the_stablest_at_the_conduction_edge": {"r²SCAN": {"−2": 16}, "HSE06": {"−2": 16}, "DD-PBE0": {"−2": 16}, "HISS": {"−2": 16}, "HSE06, relaxed": {"−2": 15}}, "the level (0/−2) from the conduction edge, in eV": {"sites": 15, "mean": {"r²SCAN": -0.89, "HSE06": -1.09, "DD-PBE0": -1.51, "HISS": -1.51, "HSE06, relaxed": -1.11}, "standard_deviation": {"r²SCAN": 0.24, "HSE06": 0.24, "DD-PBE0": 0.24, "HISS": 0.25, "HSE06, relaxed": 0.24}, "least": {"r²SCAN": -1.31, "HSE06": -1.55, "DD-PBE0": -1.99, "HISS": -2.08, "HSE06, relaxed": -1.57}, "most": {"r²SCAN": -0.57, "HSE06": -0.8, "DD-PBE0": -1.23, "HISS": -1.21, "HSE06, relaxed": -0.82}}, "the level (0/−1) from the conduction edge, in eV": {"sites": 16, "mean": {"HSE06, relaxed": -0.69}, "standard_deviation": {"HSE06, relaxed": 0.39}, "least": {"HSE06, relaxed": -1.26}, "most": {"HSE06, relaxed": 0.02}}, "the level (−1/−2) from the conduction edge, in eV": {"sites": 13, "mean": {"HSE06, relaxed": -1.49}, "standard_deviation": {"HSE06, relaxed": 0.24}, "least": {"HSE06, relaxed": -1.88}, "most": {"HSE06, relaxed": -1.2}}, "the level (0/−2) over the valence edge, in eV": {"sites": 15, "mean": {"r²SCAN": 0.44, "HSE06": 1.38, "DD-PBE0": 1.94, "HISS": 1.86, "HSE06, relaxed": 1.4}, "standard_deviation": {"r²SCAN": 0.27, "HSE06": 0.28, "DD-PBE0": 0.28, "HISS": 0.29, "HSE06, relaxed": 0.28}, "least": {"r²SCAN": -0.05, "HSE06": 0.9, "DD-PBE0": 1.44, "HISS": 1.28, "HSE06, relaxed": 0.95}, "most": {"r²SCAN": 0.81, "HSE06": 1.75, "DD-PBE0": 2.31, "HISS": 2.22, "HSE06, relaxed": 1.77}}, "the level (0/−1) over the valence edge, in eV": {"sites": 16, "mean": {"HSE06, relaxed": 1.83}, "standard_deviation": {"HSE06, relaxed": 0.43}, "least": {"HSE06, relaxed": 1.25}, "most": {"HSE06, relaxed": 2.62}}, "the level (−1/−2) over the valence edge, in eV": {"sites": 13, "mean": {"HSE06, relaxed": 1.03}, "standard_deviation": {"HSE06, relaxed": 0.25}, "least": {"HSE06, relaxed": 0.58}, "most": {"HSE06, relaxed": 1.35}}, "the correlation energy U, which is the second electron's level less the first's, in eV": {"sites": 15, "mean": {"HSE06, relaxed": -0.75}, "standard_deviation": {"HSE06, relaxed": 0.34}, "least": {"HSE06, relaxed": -1.33}, "most": {"HSE06, relaxed": -0.3}}, "the formation energy at charge 0, in eV": {"sites": 15, "mean": {"r²SCAN": 0.74, "HSE06": 0.94, "DD-PBE0": 0.93, "HISS": 0.89, "HSE06, relaxed": 0.93}, "standard_deviation": {"r²SCAN": 0.19, "HSE06": 0.19, "DD-PBE0": 0.19, "HISS": 0.2, "HSE06, relaxed": 0.19}, "least": {"r²SCAN": 0.38, "HSE06": 0.55, "DD-PBE0": 0.52, "HISS": 0.42, "HSE06, relaxed": 0.54}, "most": {"r²SCAN": 0.95, "HSE06": 1.21, "DD-PBE0": 1.21, "HISS": 1.23, "HSE06, relaxed": 1.2}}, "the formation energy at charge −1, in eV": {"sites": 14, "mean": {"HSE06, relaxed": 0.3}, "standard_deviation": {"HSE06, relaxed": 0.35}, "least": {"HSE06, relaxed": -0.18}, "most": {"HSE06, relaxed": 0.98}}, "the formation energy at charge −2, in eV": {"sites": 13, "mean": {"r²SCAN": -1.0, "HSE06": -1.18, "DD-PBE0": -2.03, "HISS": -2.05, "HSE06, relaxed": -1.24}, "standard_deviation": {"r²SCAN": 0.45, "HSE06": 0.47, "DD-PBE0": 0.47, "HISS": 0.48, "HSE06, relaxed": 0.46}, "least": {"r²SCAN": -1.69, "HSE06": -1.99, "DD-PBE0": -2.89, "HISS": -3.13, "HSE06, relaxed": -2.05}, "most": {"r²SCAN": -0.32, "HSE06": -0.53, "DD-PBE0": -1.38, "HISS": -1.46, "HSE06, relaxed": -0.59}, "HSE06's_mean_by_the_metals": {"Ga2Zn2": "-1.61 at 3 sites", "InGaZn": "-0.95 at 3 sites"}}}